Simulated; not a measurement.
{"material": "amorphous Ge₂₀Si₁₂As₅Se₆₃", "family": "infrared chalcogenide glasses", "design": {"base": "Se", "second": "Ge", "second_percent": 20, "third": "As", "third_percent": 5, "fourth": "Si", "fourth_percent": 12}, "nominal_atomic_percent": {"As": 5.0, "Ge": 20.0, "Se": 63.0, "Si": 12.0}, "method": "One cell of this glass, which learned potentials quenched from the melt and DFT then relaxed. One cell's values scatter about the glass's. The melts were cooled under a load, which was chosen to bring six trial glasses near their measured densities. So fast a quench leaves more disorder than a real glass has, and the composition may really crystallise or unmix. VASP then calculated the cells in r²SCAN+rVV10 at one k-point, without spin. A learned potential proposes how the ions follow a strain or a field, and directions in which it slides are pinned. That can leave one cell's modulus a fifth too high. The moduli are Voigt's averages, an upper bound. Neighbours are counted within 0.4 Å of the sum of their covalent radii but not across four-membered rings, and their means are over the atoms. The mean bond length averages each kind of bond's median. The formation energy is from the elements' crystals and molecules, with no correction. The electrons' responses are plain r²SCAN's. The spectrum is of independent electrons on a finer mesh, with the empty bands raised by HSE06's shift. Tauc's line is fitted where α is 100,000 to 400,000 per cm. The index is at 1550 nm, from that spectrum alone. The index leaves out the defects' absorption, below the Tauc gap or under 0.25 eV in r²SCAN. A nearly gapless cell's index can be a fifth from the others'.", "check_against_measurements": {"summary": "Against measurements on chalcogenide films and glasses, this method's mean error, and its root-mean-square error in a change, were: density 3% low and 4% (32 cases, and 1 with no value); Young's modulus 14% low and 20% (32 cases); index 7% high and 11% (18 cases); dielectric constant κ 4% high and 24% (8 cases, and 2 with no value); Tauc gap 22% low and 29% (27 cases). Over amorphous materials of all sorts, they were 1% high and 2% for 50 bond lengths, and 1% high and 13% for 53 coordination numbers. Between like materials the Tauc gap did no better than predicting no change. There were too few cases to judge dielectric constant κ. No formation energy or thermal conductivity was compared.", "properties": {"density": {"bar": "met", "least_change_taken_as_resolved": "10%"}, "Young's modulus": {"bar": "missed, with an error in a change of 20%, against a bar of 13% and 44% for predicting no change", "least_change_taken_as_resolved": "22%"}, "refractive index": {"bar": "missed, with an error in a change of 11%, against a bar of 3.5% and 22% for predicting no change", "least_change_taken_as_resolved": "13%"}, "mean bond length": {"bar": "missed, with an error in a change of 2.7% among films, against a bar of 2% and 22% for predicting no change", "least_change_taken_as_resolved": "4%"}, "mean coordination number": {"bar": "missed, with an error in a change of 13% (15% among films), against a bar of 10% and 69% for predicting no change", "least_change_taken_as_resolved": "17%"}}, "failed": {"Tauc gap, between like materials": "an error in a change of 29%, against a bar of 9% and 24% for predicting no change"}}, "atoms_in_the_cell": {"As": 4, "Ge": 20, "Se": 62, "Si": 12}, "density_g_per_cm3": 3.965, "youngs_modulus_gpa": 16.922, "mean_coordination": 2.673, "mean_bond_length_angstrom": 2.36, "formation_energy_ev_per_atom": -0.259, "static_dielectric_constant": 8.692, "refractive_index": 2.462, "tauc_gap_ev": 1.71, "bulk_modulus_gpa": 13.542, "shear_modulus_gpa": 6.55, "electronic_dielectric_constant": 5.939, "hse06_gap_between_levels_at_gamma_ev": 1.546, "failures": [], "structure_from_the_learned_potential": {"cubic_cell_side_angstrom": 14.218, "positions_angstrom": {"As": [[1.264, 1.068, 8.509], [12.837, 4.738, 8.578], [6.358, 0.684, 5.665], [12.539, 6.277, 12.245]], "Ge": [[6.755, 2.277, 9.027], [5.176, 5.543, 13.521], [1.986, 13.684, 13.514], [0.25, 7.714, 0.995], [6.066, 10.058, 9.131], [7.499, 13.131, 8.83], [12.53, 12.033, 8.927], [5.995, 9.133, 12.857], [13.036, 1.635, 8.712], [10.384, 2.62, 2.225], [8.542, 6.209, 12.509], [10.54, 14.14, 14.067], [9.487, 10.814, 11.914], [13.102, 11.927, 12.791], [12.443, 14.181, 2.923], [1.717, 4.149, 6.021], [9.454, 4.017, 5.41], [6.085, 9.21, 1.686], [5.272, 12.761, 11.663], [3.533, 2.212, 11.166]], "Se": [[2.435, 7.868, 4.446], [5.236, 12.434, 8.844], [10.0, 4.985, 2.386], [13.968, 8.326, 7.065], [12.305, 3.05, 6.92], [12.192, 13.929, 5.269], [12.019, 10.403, 3.726], [0.643, 11.669, 9.102], [4.674, 10.367, 3.193], [5.912, 8.179, 5.891], [4.585, 10.206, 11.287], [3.122, 14.049, 11.137], [7.259, 6.226, 8.543], [7.644, 0.608, 10.467], [8.129, 11.109, 4.66], [0.014, 7.822, 12.824], [10.939, 6.261, 8.458], [9.401, 7.777, 5.733], [0.167, 13.008, 2.168], [4.572, 8.003, 0.219], [7.14, 4.755, 5.035], [7.715, 7.839, 2.637], [12.495, 7.369, 2.273], [5.09, 1.753, 7.438], [8.932, 13.066, 12.723], [12.719, 4.496, 13.875], [8.963, 2.971, 7.984], [10.55, 7.326, 13.469], [1.143, 11.516, 12.572], [11.452, 14.114, 9.122], [2.452, 5.683, 7.732], [12.447, 3.205, 10.414], [9.14, 1.906, 4.076], [7.277, 7.85, 11.325], [8.507, 11.063, 9.532], [1.906, 3.048, 9.651], [1.565, 1.786, 6.244], [5.872, 1.305, 13.789], [11.594, 10.833, 7.108], [4.838, 4.441, 1.502], [3.284, 4.242, 4.258], [9.643, 2.112, 0.02], [7.19, 10.573, 0.07], [4.843, 13.022, 5.378], [12.009, 10.585, 0.198], [3.017, 9.41, 7.597], [1.753, 5.933, 1.375], [9.164, 4.355, 11.187], [1.132, 9.766, 1.746], [8.316, 13.965, 6.772], [11.918, 10.797, 10.948], [12.744, 2.246, 2.427], [2.609, 3.095, 13.178], [3.521, 1.102, 2.189], [10.456, 13.269, 2.049], [12.68, 0.026, 13.026], [6.907, 13.402, 2.237], [7.463, 5.333, 0.118], [14.135, 5.137, 4.796], [0.895, 11.584, 5.447], [5.511, 3.532, 10.696], [3.986, 12.294, 0.04]], "Si": [[0.924, 10.271, 7.311], [12.83, 11.745, 5.386], [9.128, 5.024, 9.003], [11.472, 5.872, 0.945], [1.784, 5.842, 3.662], [7.491, 6.579, 6.285], [13.417, 10.957, 1.98], [6.152, 11.965, 3.849], [4.191, 2.533, 0.531], [7.707, 8.87, 4.674], [1.898, 7.617, 6.647], [5.031, 14.019, 1.073]]}}, "structure_relaxed_by_dft": {"cubic_cell_side_angstrom": 14.302, "positions_angstrom": {"As": [[1.535, 1.111, 8.57], [13.084, 4.853, 8.622], [6.453, 0.654, 5.671], [12.478, 6.305, 12.325]], "Ge": [[6.732, 2.907, 8.902], [4.926, 5.344, 13.289], [1.966, 13.627, 13.732], [0.111, 7.739, 1.004], [6.077, 10.248, 9.196], [7.493, 13.453, 8.884], [12.778, 12.139, 9.057], [6.028, 9.238, 12.859], [13.389, 1.712, 8.811], [10.42, 2.633, 2.272], [8.457, 6.216, 12.449], [10.564, 14.214, 14.207], [9.492, 11.093, 12.035], [13.136, 11.98, 12.917], [12.453, 14.246, 2.951], [1.796, 4.186, 5.945], [9.705, 3.995, 5.481], [6.138, 9.333, 1.605], [5.458, 13.093, 11.47], [3.379, 2.213, 11.609]], "Se": [[2.454, 7.902, 4.375], [5.22, 12.64, 8.88], [9.868, 4.976, 2.332], [14.13, 8.393, 7.072], [12.728, 3.113, 6.98], [12.175, 13.982, 5.298], [12.116, 10.404, 3.828], [0.788, 11.625, 9.195], [4.784, 10.317, 3.284], [6.011, 8.073, 5.758], [4.638, 10.375, 11.316], [3.125, 14.126, 11.349], [7.525, 6.323, 8.497], [7.316, 0.91, 10.41], [8.187, 11.092, 4.782], [14.172, 7.857, 12.914], [11.136, 6.295, 8.447], [9.53, 7.755, 5.587], [0.1, 13.055, 2.224], [4.649, 8.156, 0.166], [7.337, 4.655, 5.086], [7.825, 7.953, 2.486], [12.447, 7.334, 2.287], [5.184, 1.744, 7.328], [9.039, 13.409, 12.628], [12.653, 4.52, 13.948], [9.247, 2.939, 7.897], [10.488, 7.319, 13.544], [1.082, 11.531, 12.665], [11.796, 14.277, 9.241], [2.534, 5.728, 7.66], [12.702, 3.311, 10.467], [9.311, 1.862, 4.18], [7.345, 7.976, 11.286], [8.458, 11.35, 9.679], [2.28, 3.09, 9.669], [1.738, 1.832, 6.299], [5.666, 1.079, 14.01], [11.753, 10.963, 7.255], [4.799, 4.37, 1.333], [3.323, 4.272, 4.133], [9.65, 2.089, 0.098], [7.19, 10.746, 14.282], [4.928, 13.035, 5.47], [11.999, 10.644, 0.243], [3.123, 9.479, 7.465], [1.702, 6.007, 1.296], [9.215, 4.4, 11.125], [1.032, 9.784, 1.743], [8.422, 13.981, 6.8], [11.961, 10.923, 11.017], [12.791, 2.231, 2.427], [2.192, 2.798, 13.584], [3.502, 1.047, 2.458], [10.451, 13.325, 2.106], [12.754, 0.0, 13.238], [6.871, 13.387, 2.319], [7.283, 5.301, 14.188], [14.249, 5.16, 4.756], [0.898, 11.731, 5.508], [5.404, 3.367, 11.674], [3.763, 12.182, 0.388]], "Si": [[1.005, 10.339, 7.314], [12.907, 11.826, 5.446], [9.335, 4.99, 8.911], [11.375, 5.87, 0.933], [1.795, 5.877, 3.579], [7.644, 6.549, 6.219], [13.422, 11.0, 2.024], [6.21, 11.944, 3.953], [4.021, 2.386, 0.663], [7.806, 8.857, 4.581], [1.964, 7.67, 6.586], [4.88, 13.921, 1.286]]}}, "run_times": ["melt and quench on a learned NEP in LAMMPS, and an anneal on PET-MAD-S 1.6, 6 runs (98 to 102 atoms): 670 to 1,155 s each on 4 vCPUs (AMD EPYC, Intel Xeon).", "r²SCAN+rVV10 relaxation in VASP, 6 runs (98 to 102 atoms): 418 to 1,386 s each on 16 vCPUs (AMD EPYC, Intel Xeon).", "r²SCAN response to a field in VASP, 4 runs (98 to 102 atoms): 977 to 1,937 s each on 16 vCPUs (AMD EPYC, Intel Xeon).", "r²SCAN+rVV10 force constants in VASP, 4 runs (98 to 102 atoms): 409 to 655 s each on 16 vCPUs (AMD EPYC, Intel Xeon).", "r²SCAN+rVV10 elastic constants in VASP, 6 runs (98 to 102 atoms): 661 to 1,001 s each on 16 vCPUs (AMD EPYC, Intel Xeon).", "HSE06 levels in VASP, 4 runs (98 to 102 atoms): 137 to 190 s each on 16 vCPUs (AMD EPYC, Intel Xeon).", "r²SCAN optical spectrum in VASP, 4 runs (98 to 102 atoms): 361 to 513 s each on 16 vCPUs (Intel Xeon)."]}